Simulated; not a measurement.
{"formula": "Sc5MgNi6", "space_group": "Immm", "property": "plasma frequency and Fermi velocity", "method": {"name": "r²SCAN", "program": "The DFT code and BoltzTraP2 26.3.1", "known_error": "In our tests on 28 metals, its plasma frequencies missed the measured ones by 13% in the median and were mostly too high, most of all in the magnets Fe and FeSn, at 1.7 and 2.6 times the measured."}, "notes": ["BoltzTraP2 interpolated the bands from 12926 irreducible k-points. The sums over the Fermi surface are at 300 K, without spin–orbit coupling. The plasma frequency is Drude's, unscreened. All electrons are taken to have one mean free path λ, which isn't calculated. Correlations that make electrons heavier are left out."], "structure": {"cell": {"a": 4.428, "b": 6.258, "c": 13.259}, "sites": [["Sc", "2a", 0, 0, 0], ["Sc", "4i", 0, 0, 0.34], ["Sc", "4j", 0.5, 0, 0.1688], ["Mg", "2d", 0.5, 0, 0.5], ["Ni", "4h", 0, 0.2646, 0.5], ["Ni", "8l", 0, 0.2437, 0.17]], "relaxed_in": "r²SCAN", "starting_structure": "a calculated one from the Alexandria database"}, "values": {"plasma_frequency_eV": 4.8, "rms_fermi_velocity_1e5_m_per_s": 4.67, "resistivity_times_mean_free_path_1e-16_ohm_m2": 10.5, "lowest_plasma_frequency_eV": 4.46, "highest_plasma_frequency_eV": 5.39, "resistivity_times_mean_free_path_along_best_axis_1e-16_ohm_m2": 8.66, "resistivity_times_mean_free_path_along_worst_axis_1e-16_ohm_m2": 12.0}, "ground_state": {"method": "r²SCAN", "program": "dft", "energy_above_hull_meV_per_atom": 20, "magnetic_order": "none"}, "notes_on_the_results": {"notes": ["The plasma frequency is 5.39 eV along b, 4.50 along a and 4.46 along c, with a root mean square of 4.80. On their own k-mesh, these sums have 0.62 states per eV and atom at the Fermi level.", "The resistivity times λ is 8.66 × 10⁻¹⁶ Ω m² along b, 11.7 along c and 12.0 along a, with a harmonic mean of 10.5."]}, "run_times": {"this_property": ["r²SCAN single point with band energies, 28 runs (12 atoms, 243 k-points): from 11 s (bands at 77 k-points) to 41 s (bands at 994 k-points) on 16 vCPUs (AMD EPYC), summing to 13 min.", "BoltzTraP2, band interpolation and Boltzmann transport, 4 runs (12 atoms, 7 bands): from 3 s (77 irreducible k-points) to 9 s (1,331 irreducible k-points) on 4 vCPUs (AMD EPYC), summing to 21 s.", "BoltzTraP2, band interpolation and Boltzmann transport, 2 runs (12 atoms, 7 bands): 2.8 min (4,232 irreducible k-points) and 13 min (12,926 irreducible k-points) on 32 vCPUs (AMD EPYC).", "Together these used 12 vCPU-hours."]}}